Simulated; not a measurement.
{"formula": "Cd3VCl8", "space_group": "R-3m", "property": "band gap", "method": {"name": "HSE06, without phonons or spin–orbit coupling", "program": "dft", "known_error": "In our tests on 44 magnetic insulators of 3d metals, HSE06 missed the measured gap, mostly an edge of absorption, by 0.7 eV on average, and was usually too wide."}, "notes": ["Whether the gap is direct is judged in the zone of the magnetic cell, which is twice as large as the crystal's primitive cell and folds its bands.", "Excitations within a partly filled d shell can absorb light far below this gap.", "The remaining notes are on the crystal's structure and ground state.", "r²SCAN+U+rVV10 can choose the wrong magnetic order, or give one to a crystal that really has none."], "values": {"band_gap_eV": 3.15, "gap_type": "indirect", "least_direct_gap_eV": 3.21, "sizes_of_the_largest_moments_within_atomic_spheres_μB": {"V": 2.52}}, "structure": {"cell": {"a": 7.573, "c": 17.41}, "sites": [["Cd", "9d", 0.5, 0, 0.5], ["V", "3b", 0, 0, 0.5], ["Cl", "6c", 0, 0, 0.2494], ["Cl", "18h", 0.1592, 0.8408, 0.5806]], "relaxed_in": "r²SCAN+U+rVV10 (U = 1 eV on V)", "starting_structure": "a calculated one from the Alexandria database"}, "ground_state": {"method": "r²SCAN+U+rVV10", "program": "dft", "energy_above_hull_meV_per_atom": 5, "band_gap_eV": 2.38, "magnetic_order": "antiferromagnetic"}, "notes_on_the_results": {"notes": ["The remaining notes are on the crystal's structure and ground state.", "The spins lie 7.3 Å or more apart and hardly couple, so they would be paramagnetic at all but the lowest temperatures."]}, "run_times": {"this_property": ["HSE06 single point with band energies (24 atoms, 12 k-points, bands at 7 k-points, spin-polarised): 2.1 min on 16 vCPUs (Intel Xeon)."]}}